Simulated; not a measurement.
{"formula": "Pb2NpS4", "space_group": "Pbam", "property": "Mössbauer parameters", "of": {"nucleus": "237Np"}, "method": {"name": "r²SCAN+rVV10", "program": "dft", "known_error": "In our tests its isomer shifts missed 6 measured ones by 6 mm/s on average, of a range of 92."}, "notes": ["The parameters are for atoms at rest. They are calculated with harder PAW data than usual. Velocities are for the γ ray of 59.54 keV. The coupling is eQVzz, for the ground level's tabulated quadrupole moment Q of +3886 mb (Stone, IAEA, INDC(NDS)-0833, 2021).", "The isomer shift is against NpAl₂, from the density at the nucleus by a straight line that is fitted to the measured shifts of 6 sites. So few sites, of which only one is in a metal, make the known error itself unsure. The one of Np(VI) was missed by 16 mm/s when it was left out of the fit. We haven't compared this nucleus's calculated couplings with measured ones.", "Spin–orbit coupling is left out, which can move the gradients at and beside Pb and Np. In our tests it moved some heavy elements' by next to nothing, and Bi's in Bi₂Se₃ by over half.", "The gradients are those of the magnetic state, whose order, uneven filling of the orbitals or slight distortion can give a site a gradient or an asymmetry that the structure's symmetry forbids.", "The remaining notes are on the crystal's structure and ground state.", "A partly filled 5f shell has several states in r²SCAN, and a calculation can end in one that is up to 0.1 eV per atom above the lowest, with another gap and another ranking of the magnetic orders.", "The ground state's moments on neptunium are the spins alone, without the orbital moments that spin–orbit coupling brings. The real moments on neptunium, and their order, may be quite different, or they may vanish.", "r²SCAN puts the filled 5f levels of neptunium too high and the empty ones too low, so the real gap may be much wider than r²SCAN's.", "r²SCAN+rVV10 can choose the wrong magnetic order, or give one to a crystal that really has none."], "caution": "The crystal's structure or ground state is in some doubt; see the notes after the results.", "structure": {"cell": {"a": 7.318, "b": 12.31, "c": 4.099}, "sites": [["Pb", "4g", 0.1074, 0.3272, 0], ["Np", "2b", 0, 0, 0.5], ["S", "4g", 0.2357, 0.0425, 0], ["S", "4h", 0.1274, 0.7969, 0.5]], "relaxed_in": "r²SCAN+rVV10", "starting_structure": "a calculated one from the Alexandria database"}, "values": {"sites": {"Np": {"isomer_shift_mm_per_s": -3, "quadrupole_coupling_mm_per_s": null}}}, "ground_state": {"method": "r²SCAN+rVV10", "program": "dft", "energy_above_hull_meV_per_atom": 17, "magnetic_order": "ferromagnetic", "kind_of_order_is_decided_in_this_method": false}, "notes_on_the_results": {"notes": ["At Np the calculation gives a quadrupole coupling eQVzz of +32.68 mm/s, from Vzz = +16.7 at 70° to its shortest bond (to S) and η = 0.04, with Vzz in 10²¹ V/m².", "No quadrupole coupling is given as a value, since the f shell may be partly filled, and this calculation can't be relied on for which of its orbitals are filled.", "No hyperfine field is given, since at Np it usually comes mostly from the 5f electrons' orbital moment, which needs spin–orbit coupling.", "The remaining notes are on the crystal's structure and ground state.", "The magnetic order is undecided, since the lowest states are too close to rank with confidence.", "The gap depends on the order: in r²SCAN+rVV10 and on the same k-points, another state, with opposed spins and no net moment, has a gap that is 0.11 eV wider."]}, "run_times": {"this_property": ["r²SCAN+rVV10 single point with electric field gradients (14 atoms, 112 k-points, spin-polarised, 800 eV cutoff): 3.4 min on 16 vCPUs (Intel Xeon)."]}}